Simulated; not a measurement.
{"formula": "AgCuAl2Te4", "space_group": "I-42m", "property": "point defect", "of": {"defect": "Ag vacancy"}, "method": {"name": "r²SCAN+rVV10 supercell at one k-point, searched from several starting structures in PBEsol, corrected for its size, and set against HSE06's band edges", "program": "VASP 6.6.1, with our DFT code for the band edges and the permittivity, and pydefect 0.10.1 for the correction"}, "notes": ["Charges from +1 to −1 were calculated, in a supercell of 48 atoms whose images lie 11.4 Å apart. There, at one mean-value k-point, away from Γ, VASP relaxed six defect structures with PBEsol, and then, with r²SCAN+rVV10, the best at each charge that the defect held. A relaxation stops, often at its first step in the second functional, once it is predicted to gain under 4 meV more in the first or 8 meV in the second, and that gain is counted. One that runs out of steps may have up to 50 meV left. The size correction (after Kumagai and Oba) uses a static permittivity of 9.5 to 10.0 by axis.", "The remaining notes are on the crystal's structure and ground state.", "r²SCAN+rVV10 puts Cu's and Ag's filled d levels too high, so such a compound's gap is typically 0.6 to 1.1 eV too narrow, and can close.", "With spin–orbit coupling a gap in r²SCAN+rVV10 is usually too narrow, so it needn't be nearer the real one than the gap without."], "values": {"host_band_gap_eV": 1.49, "stable_charges": [0, -1], "transition_levels": [{"charges": "0/-1", "above_valence_band_eV": 0.07, "below_conduction_band_eV": 1.42, "kind": "shallow acceptor"}], "formation_energy_with_fermi_level_at_valence_band_top_eV": {"0": 0.41, "-1": 0.48}, "formation_energy_with_fermi_level_in_mid_gap_eV": -0.27, "growth_for_these_energies": {"favours_the_defect": "most", "chemical_potentials_from_elements_at_0_K_eV": {"Ag": -0.26}, "in_equilibrium_with": ["the phases into which the crystal would decompose, in its place", "solid AgAlTe₂ from the Materials Project", "solid CuAlTe₂ from the Materials Project", "solid Al₂Te₅ from the Materials Project", "solid CuAl₅Te₈ (structure by analogy)"]}, "opposite_growth": {"chemical_potentials_from_elements_at_0_K_eV": {"Ag": 0.0}, "in_equilibrium_with": ["the phases into which the crystal would decompose, in its place", "elemental Cu", "solid AgAlTe₂ from the Materials Project", "solid CuAlTe₂ from the Materials Project"], "adds_to_formation_energy_eV": 0.26}}, "structure": {"cell": {"a": 6.072, "c": 12.382}, "sites": [["Ag", "2a", 0, 0, 0], ["Cu", "2b", 0, 0, 0.5], ["Al", "4d", 0, 0.5, 0.25], ["Te", "8i", 0.2368, 0.2368, 0.3747]], "relaxed_in": "r²SCAN+rVV10", "starting_structure": "a calculated one from the Alexandria database"}, "ground_state": {"method": "r²SCAN+rVV10", "program": "our DFT code", "energy_above_hull_meV_per_atom": 22, "magnetic_order": "none"}, "notes_on_the_results": {"notes": ["Aligned by the mean electrostatic potential, HSE06's valence-band top lies 0.41 eV below r²SCAN+rVV10's, and its conduction-band bottom 0.06 eV above r²SCAN+rVV10's, whose gap is 1.02 eV with the supercell's settings. These values leave out spin–orbit coupling, which narrows the ground state's gap by 0.17 eV. Unless it is said below, a deep level stays put while those edges move, so its depth changes by that edge's shift.", "The level (0/−1) is shallow: no deeper state of its hole was found by a search that began in PBEsol, and a hydrogen-like model with a calculated band mass of 0.5 free-electron masses binds it by roughly 0.069 eV.", "At a charge of −1, its 4 nearest Te (at first 2.74 Å away) move about 0.25 Å inwards.", "These energies put the crystal 22 meV per atom above its competing phases of other formulas, which is within the functional's error, so it is taken as level with them, which narrows the chemical potentials' range or fixes them.", "With the Fermi level less than 1.01 eV below the conduction-band bottom its energy is below zero, so it would form until it had pushed the Fermi level back."], "on_the_method": {"known_error": "This sort of defect wasn't checked systematically, but donors' levels deeper than 0.1 eV were 0.4 eV from measured ones on average, and anion vacancies' 0.6 eV; formation energies were 0.5 eV off for Schottky and Frenkel pairs, nearly all in halides, and a like calculation of neutral oxygen vacancies was 0.8 eV off."}}, "run_times": {"this_property": ["Our DFT code, r²SCAN single point, 2 runs (8 atoms): 7 s (36 k-points) and 14 s (200 k-points) on 4 vCPUs (AMD EPYC).", "Our DFT code, r²SCAN single point with band energies, 2 runs (8 atoms, 36 k-points): 10 s (bands at 14 k-points) and 15 s (bands at 49 k-points) on 4 vCPUs (AMD EPYC).", "Our DFT code, HSE06 single point with band energies (8 atoms, 75 k-points, bands at 3 k-points): 83 s on 16 vCPUs (AMD EPYC).", "Our DFT code, r²SCAN single point with band energies (8 atoms, 75 k-points, bands at 4 k-points): 8 s on 4 vCPUs (AMD EPYC).", "Our DFT code, r²SCAN DFPT Γ-point phonons, permittivity and Born charges with their ground state (8 atoms, 5×5×5 k-mesh, 9×9×9 k-mesh for the density and further k-points of its own for the field's response): 2.0 min on 16 vCPUs (AMD EPYC).", "pydefect, finite-size charge corrections, 5 runs: 2 s each on 4 vCPUs (AMD EPYC), summing to 10 s.", "Its runs, timed or not, include those on the perfect crystal, and any on an element, but not those behind its hull of competing phases."]}}